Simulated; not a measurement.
{"formula": "AgCuS", "space_group": "Pnma", "property": "barrier to an ion's migration", "of": {"ion": "Ag", "charge": 1, "mechanism": "vacancy", "path": "the easiest"}, "method": {"name": "HSE06 in a supercell, on paths from nudged elastic bands in the learned potential PET-MAD", "program": "The DFT code, with UPET 0.3.1 and ASE 3.30 for the paths", "known_error": "In our tests on 21 barriers of charged defects in insulators, nearly all of them vacancies, HSE06 missed the measured one by 0.16 eV on average and was too low in 17, where r²SCAN missed by 0.13 eV."}, "notes": ["The barrier is the least energy, above the lowest form of one isolated vacancy, at which the hops that were found join into an endless path. The energy to make the vacancy, its binding to other defects, and zero-point motion are left out.", "The supercell has 48 atoms and repeats every 10.3 Å, with the crystal's lattice held. The vacancy is made by removing Ag⁺, against a uniform background charge, so no polaron goes with it. The lattice is r²SCAN's, and HSE06's own could give another barrier. The potential has no notion of charge, so its own energies may be those of another charge.", "The potential's own figures, the hops' lengths and the size corrections come from structures that the learned potential PET-MAD relaxed and DFT didn't. The potential was trained on r²SCAN, and has no notion of charge.", "Each energy has its own size correction, for the strain between the defect and its periodic copies, which the potential finds in a cell of 288 atoms.", "HSE06 samples the supercell's whole zone with a mesh of 9 k-points.", "The search follows a limited number of forms and hops, and can miss a lower path.", "Fixed settings of the search for hops, unless a run says otherwise: BFGS relaxes the defect's forms to 0.015 eV/Å or for 150 steps, whichever comes first. Each hop is first relaxed halfway along, in up to 5 of the roomiest ways past the atoms in between. Only hops that may bear on a barrier, and a few more, get a band, by one of those ways. Another way gets one only if its middle lies below that band's top, so a lower way can be missed. A band starts with 5 to 9 images between its ends, and has springs of 1 eV/Å² and the improved tangent. FIRE moves it to 0.3 eV/Å or for 25 steps, and then, with its top image climbing and looser limits for the others, to 0.04 eV/Å or for 80 steps. A band that passes a resting place is split there. A top image that hasn't settled is then moved on its own, by BFGS. A hop is given up if its ends relax to other places, if over 0.12 eV/Å is left on its top image, or if an atom jumps over 2.2 Å between images. In a larger cell BFGS relaxes each form and saddle to 0.01 eV/Å or for 110 steps, with a saddle kept from moving along its unstable mode, or along its band if none is found. It counts as lost there if its fastest atom's distance to one of its 4 nearest neighbours changes by over 0.3 Å. Any band still running 120 minutes into the search is stopped, and so is any relaxation at 180 minutes.", "Fixed settings of the denser bands in PET-MAD: up to 12 hops that still have no saddle, and may decide the easiest path or the barrier that was asked for, get such bands from two starts, and keep the lower. Those have 7 to 35 images between their ends, whatever number the run has set, and springs of 5 eV/Å². FIRE moves them whole for up to 250 steps, and only then do their top images climb, by BFGS. They are given up 220 minutes into the search, and in this potential the search's other two limits on time are 180 minutes longer than usual.", "Fixed settings of DFT's correction of a hop: it takes up to 10 quasi-Newton steps, which start from the potential's force constants and move no atom over 0.2 Å. They end once the next is predicted to change the energy by under 0.02 eV, or 0.06 after the last that is allowed, and that change is added. A saddle whose first forces reach 0.15 eV/Å (rms) is also tested by a step off it, if any step is left. HSE06 takes its own such steps after the semilocal functional's, from that one's geometry and force constants wherever it has settled the cell.", "The remaining notes are on the crystal's structure and ground state.", "A measured crystal that otherwise matches it is reported with a distortion to a lower symmetry, which the calculated one lacks.", "r²SCAN puts Cu's and Ag's filled d levels too high, so such a compound's gap is typically 0.6 to 1.1 eV too narrow, and can close."], "caution": "Some of these results are doubtful; see the notes after them.", "structure": {"cell": {"a": 8.156, "b": 3.98, "c": 6.577}, "sites": [["Ag", "4c", 0.0127, 0.25, 0.1787], ["Cu", "4c", 0.24, 0.25, 0.8015], ["S", "4c", 0.2268, 0.25, 0.4519]], "relaxed_in": "r²SCAN", "starting_structure": "a measured one from the Crystallography Open Database"}, "values": {"barrier_eV": 0.11, "path_crosses_the_crystal": "along b", "hops_calculated_in_DFT": [{"between": "the plain vacancy and the split vacancy", "length_Å": 1.48, "saddle_above_the_lowest_form_eV": 0.11}], "energy_above_the_lowest_form_eV": {"the plain vacancy": 0.0, "the split vacancy": 0.1}, "neighbours_of_the_moving_ion": {"at_the_limiting_saddle": "2 S at 2.45 Å and 3 Cu at 2.69 to 2.87 Å", "nearest_other_atom_there": "S at 3.12 Å", "nearest_S_there_had_they_not_moved": "2.50 Å", "nearest_S_when_it_is_on_its_lattice_site": "2 at 2.50 Å"}, "size_correction_in_the_barrier_eV": -0.02, "by_the_learned_potential_alone": {"barrier_eV": 0.04, "energies_along_the_limiting_hop_without_size_correction_eV": [0.01, 0.02, 0.05, 0.06, 0.07, 0.06, 0.05], "limiting_hop_bows_by_Å": 0.1}}, "ground_state": {"method": "r²SCAN", "program": "dft", "energy_above_hull_meV_per_atom": 17, "magnetic_order": "none"}, "notes_on_the_results": {"notes": ["As the potential relaxes it, without DFT, the vacancy is lowest on a single site. It is as low when split, with one Ag between two empty sites that lie 3.09 Å apart (that Ag has 2 S at 2.45 Å and 4 Cu at 2.70 to 3.10 Å).", "For comparison, r²SCAN by the DFT code puts the limiting saddle 0.03 eV above the same form of the vacancy, with the same correction for the cell's size, where HSE06 has 0.11.", "On the vacancy as r²SCAN had relaxed it, HSE06 found forces of 0.08 eV/Å (rms), and took 1 step, which moved atoms by up to 0.11 Å. On the saddle as r²SCAN had relaxed it, HSE06 found forces of 0.08 eV/Å (rms), and took 1 step, which moved atoms by up to 0.11 Å.", "Of 24 candidate hops, the potential has a finished band for 20. The search dropped 1 of the 24 beforehand, for lying over about 5 eV halfway or for sliding to another resting place. With no correction for the cell's size, it has the limiting hop's top at 0.07 eV. The lowest hops that this calculation left to the potential are one from the plain vacancy to the split vacancy, in which 2 atoms move, but not in step, by 4.68 and 1.48 Å, with its top at 0.05 eV; one from the plain vacancy to the plain vacancy, of 4.68 Å, at 0.06 eV; one from the split vacancy to the split vacancy, in which 3 atoms move, but not in step, by 3.98, 1.61 and 1.48 Å, at 0.52 eV. Those with no finished band include one from the plain vacancy to the split vacancy, in which 2 atoms move, by 5.46 and 1.48 Å, whose roughly relaxed middle lies at 0.48 eV.", "HSE06's barrier was sought only for the easiest path. In the semilocal functional, the easiest path takes 0.03 eV, and joining hops into one network in all three directions takes 0.72 eV, by a calculation that rests partly on structures which only the potential relaxed. The search tries no hop longer than 6.3 Å, and the 0.72 eV hop is nearly that long, so it may have missed a lower path.", "In the supercell the potential has 0.07 eV for the saddle that limits its own easiest path, and on the same structures, with no atom moved, a second potential, PET-OMat, has 0.03 eV.", "The remaining notes are on the crystal's structure and ground state.", "The crystal's relaxation began in space group Pmc2_1 with 12 atoms in the primitive cell, and ended within 0.03 Å of the higher symmetry of space group Pnma."]}, "run_times": {"this_property": ["HSE06 single point, 7 runs: from 16 s (12 atoms, 45 k-points) to 2.4 min (47 atoms, 9 k-points, charged cell) on 16 vCPUs (AMD EPYC), summing to 10 min.", "r²SCAN single point (12 atoms, 45 k-points): 13 s on 4 vCPUs (AMD EPYC).", "r²SCAN single point, 5 runs (47 atoms, 9 k-points, charged cell): 13 to 18 s each on 16 vCPUs (AMD EPYC), summing to 78 s.", "The learned potential PET-MAD, relaxations and nudged elastic bands for a vacancy's hops, then single points of the smaller cell in PET-OMat (47 atoms, at least 20 paths, minima and saddles relaxed again with 287 atoms): 56 min on 16 vCPUs (AMD EPYC).", "The learned potential PET-MAD, finite-difference Hessian to precondition DFT's steps, 3 runs (47 atoms): 26 to 27 s each on 4 vCPUs (Intel Xeon), summing to 80 s.", "Together these used 18 vCPU-hours."]}}